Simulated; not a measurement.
{"formula": "Rb2Ga2O(PO4)2", "space_group": "P-1", "property": "effective masses", "method": {"name": "r²SCAN without spin–orbit coupling or phonons, as the bare bands' conductivity masses, averaged over each edge's carriers at 300 K", "program": "The DFT code and BoltzTraP2 26.3.1", "known_error": "We have no test on bands as narrow as its holes', whose masses depend strongly on the functional, and whose real carriers often hop as small polarons, while in our tests the electrons' masses of 12 semiconductors were 8% off HSE06's."}, "notes": ["A carrier's mass is the harmonic mean over directions.", "The distance to the next band is the least at one k-point, among the states within 0.1 eV of the edge.", "Coordinates of k are in the reciprocal axes of the conventional cell.", "The remaining notes are on the crystal's structure and ground state.", "The gap in r²SCAN is typically 20 to 30% too narrow, by our tests."], "structure": {"cell": {"a": 4.864, "b": 7.173, "c": 7.676, "alpha": 97.12, "beta": 107.31, "gamma": 108.57}, "sites": [["Rb", "2i", 0.2106, 0.8065, 0.6533], ["Ga", "2i", 0.172, 0.2456, 0.9735], ["P", "2i", 0.3815, 0.6582, 0.2411], ["O", "1a", 0, 0, 0], ["O", "2i", 0.0586, 0.6728, 0.216], ["O", "2i", 0.326, 0.4282, 0.2045], ["O", "2i", 0.3896, 0.226, 0.5677], ["O", "2i", 0.4751, 0.7419, 0.0798]], "relaxed_in": "r²SCAN", "starting_structure": "a calculated one from the Open Quantum Materials Database"}, "values": {"electron_mass_mₑ": 0.52, "electron_masses_by_direction_mₑ": {"at 4° from b": 0.46, "at 16° from the normal to the bc plane": 0.52, "at 7° from the normal to the ab plane": 0.61}, "electron_density_of_states_mass_mₑ": 0.51, "effective_density_of_conduction_states_at_300_K_per_cm3": 9.3e+18, "conduction_bottom_at": "Γ", "distance_to_the_next_conduction_band_eV": 2.75, "hole_mass_mₑ": 9.4, "hole_masses_by_direction_mₑ": {"at 10° from a": 5.9, "at 11° from the normal to the ac plane": 11, "at 14° from c": 16}, "hole_density_of_states_mass_mₑ": 13, "effective_density_of_valence_states_at_300_K_per_cm3": 1.1e+21, "valence_top_at": "near k = (0.48, −0.39, 0.23)", "distance_to_the_next_valence_band_eV": 0.0}, "ground_state": {"method": "r²SCAN", "program": "dft", "energy_above_hull_meV_per_atom": 10, "magnetic_order": "none"}, "run_times": {"this_property": ["r²SCAN single point with band energies, 5 runs (15 atoms, 48 k-points): from 5 s (bands at 136 k-points) to 23 s (bands at 320 k-points) on 16 vCPUs, summing to 69 s.", "r²SCAN single point with band energies (15 atoms, 48 k-points, bands at 1 k-point): 14 s on 4 vCPUs (Intel Xeon).", "BoltzTraP2, band interpolation and Boltzmann transport (15 atoms, 6 bands, 658 irreducible k-points): 18 s on 4 vCPUs (AMD EPYC).", "Together these used 21 vCPU-minutes."]}}